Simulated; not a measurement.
{"formula": "CaTa4O11", "space_group": "P6_322", "property": "core-level shift in X-ray photoemission", "of": {"line": "Ta 4f", "reference": "tantalum, in space group 229"}, "method": {"name": "r²SCAN without spin–orbit coupling, with a core electron taken out of one atom in a supercell of 96 atoms, and the valence electrons relaxed (ΔSCF). Our own script subtracts the reference crystal's result", "program": "VASP 6.6.1, with our DFT code and pydefect 0.10.1 for a charged supercell's images", "known_error": "In our tests on 16 lines of oxides with a gap, 11 shifts were 0.4 to 1.5 eV above the measured ones, by 1.1 on average, and the others, which were Ti's and those of the narrow-gap Bi₂O₂Se, were up to 0.8 below them."}, "notes": ["The hole leaves the supercell charged. The screening part includes a correction of +0.40 eV for its periodic images, with the electrons' permittivity of 4.7 to 4.9 that our DFT code gives in r²SCAN.", "Counted from the valence band's top, as the known error's measurements of such crystals are too, a shift tells as much of that top as of the atom's charge. Counted from the Fermi level, as most spectra are, the line would lie higher by up to that top's real distance from the conduction band. The top is r²SCAN's, whose error differs between kinds of state, so a small shift between two crystals with unlike tops may be the functional's.", "The sites of Ta are numbered as the structure lists them, and a value without a site is the mean over its atoms.", "A positive shift is a higher binding energy than the reference's. The initial-state part is from the level's depth in the ground state, and the screening part is positive where the hole is screened less well than in the reference. Satellites, vibrations and surfaces are left out.", "The level's depth is from the crystal's own cell, and the screening part from two runs of the supercell with the same settings, with the hole and without. There the hole's atom is a species of its own, and the others may have softer PAW files.", "The reference was calculated at its measured structure.", "The remaining notes are on the crystal's structure and ground state.", "In a wide-gap oxide of Ti, V, Nb, Ta, Mo or W, the gap in r²SCAN is typically 0 to 15% below the measured edge of absorption, by our tests.", "With spin–orbit coupling a gap in r²SCAN is usually too narrow, so it needn't be nearer the real one than the gap without."], "structure": {"cell": {"a": 6.222, "c": 12.287}, "sites": [["Ca", "2c", "1/3", "2/3", 0.25], ["Ta", "2d", "1/3", "2/3", 0.75], ["Ta", "6g", 0.6414, 0, 0], ["O", "4f", "1/3", "2/3", 0.034], ["O", "6g", 0.2457, 0, 0], ["O", "12i", 0.0545, 0.4343, 0.6557]], "relaxed_in": "r²SCAN", "starting_structure": "a measured one from the Crystallography Open Database"}, "values": {"binding_energy_from_the_valence_band_top_eV": 23.53, "binding_energy_shift_eV": 1.93, "initial_state_part_eV": 0.15, "screening_part_eV": 1.78, "binding_energy_from_the_valence_band_top_by_site_eV": {"Ta1": 23.45, "Ta2": 23.56}, "binding_energy_shift_by_site_eV": {"Ta1": 1.84, "Ta2": 1.96}, "initial_state_part_by_site_eV": {"Ta1": 0.05, "Ta2": 0.19}, "screening_part_by_site_eV": {"Ta1": 1.79, "Ta2": 1.77}, "counted_from": "the valence band's top", "reference_counted_from": "the Fermi level"}, "ground_state": {"method": "r²SCAN", "program": "our DFT code", "energy_above_hull_meV_per_atom": 0, "magnetic_order": "none"}, "run_times": {"this_property": ["Our DFT code, r²SCAN DFPT permittivity and Born charges with their ground state (32 atoms, 32 k-points, further k-points of its own for the field's response): 32 s on 16 vCPUs (AMD EPYC).", "pydefect, image-charge correction: 3 s on 4 vCPUs (AMD EPYC).", "Its runs, timed or not, include those on its reference."]}}